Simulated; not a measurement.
{"formula": "Zr2V3Fe", "space_group": "P6_3/mmc", "property": "relaxed structure and formation energy", "method": {"name": "r²SCAN", "program": "dft", "known_error": "On magnetic metals in our tests, it missed measured formation enthalpies by 0.08 eV per atom and volumes by 2% on average. Its competing phases and elements may have used any of our builds. Put on one zero, their energies agreed within 0.13 meV per atom in nine of ten, but about one magnetic run in fifty ended in another state."}, "notes": ["A learned potential took the relaxation's first steps, and DFT finished it. No distortion of lower symmetry was looked for, except any that an order of spins or orbitals brings, so the crystal may be unstable against one.", "The hull is built from a list of measured and predicted phases of these elements, in the same method. Most of those were relaxed by a learned potential and then loosely by DFT, which in a few left the potential's cell as it was.", "In our tests the cohesive energies of 22 transition metals missed by 0.4 eV per atom on average, and a compound carries its elements' errors in proportion.", "The states at the Fermi level are averaged over about 0.1 eV.", "The formation energy is relative to ω-Zr (lower in r²SCAN than its usual form), bcc V and ferromagnetic bcc Fe.", "r²SCAN puts the magnetic metals Cr, Fe and Co too low in energy beside many of their compounds, so one that has been made can seem unstable, most of all where that element is among its competing phases. In our tests, the formation energies of CoSb, Co₂P, Zr₂Co, HfCo₂, FeGe, FeSi and Cr₃Si lay about 0.1 to 0.2 eV per atom above measured ones, but those of Pt's alloys with Cr or Fe (CrPt₃, FePt, FePt₃ and Fe₃Pt) lay about as far below.", "r²SCAN can give a metal moments that are too large, or that the real one lacks, and can choose the wrong order."], "caution": "Some of these results are doubtful; see the notes after them.", "structure": {"cell": {"a": 5.287, "c": 8.059}, "sites": [["Zr", "4f", "1/3", "2/3", 0.0579], ["V", "6h", 0.8323, 0.6646, 0.25], ["Fe", "2a", 0, 0, 0]], "relaxed_in": "r²SCAN", "before_relaxation": {"source": "a guess, made by putting other elements into another crystal's structure, and relaxing or resizing it with learned potentials", "space_group": "P6_3/mmc", "cell": {"a": 5.259, "c": 8.165}, "sites": [["Zr", "4f", "1/3", "2/3", 0.0589], ["V", "6h", 0.8327, 0.6654, 0.25], ["Fe", "2a", 0, 0, 0]]}}, "values": {"formation_energy_eV_per_atom": -0.05, "energy_above_hull_meV_per_atom": 7, "cohesive_energy_eV_per_atom": 5.06, "band_gap_eV": 0.0, "states_at_fermi_level_per_eV_per_atom": 0.81, "unenhanced_sommerfeld_coefficient_mJ_per_K2_per_mol_of_atoms": 1.91, "density_g_per_cm3": 6.66, "volume_Å3_per_atom": 16.26, "magnetic_order": "antiferromagnetic", "kind_of_order_is_decided_in_this_method": true, "net_moment_μB_per_formula_unit": 0.0, "dimensions_of_bonding": 3, "is_polar": false, "nearest_neighbours_Å": {"V–Fe": 2.53, "Zr–V": 2.91}, "neighbours": {"Zr": "9 V (3 at 2.91 and 6 at 3.06 Å), 3 Fe at 3.09 Å and 4 Zr (1 at 3.10 and 3 at 3.19 Å)", "V": "2 Fe at 2.53 Å, 4 V (2 at 2.63 and 2 at 2.66 Å) and 6 Zr (2 at 2.91 and 4 at 3.06 Å) [icosahedron]", "Fe": "6 V at 2.53 Å and 6 Zr at 3.09 Å [icosahedron]"}, "lowest_mixture_of_other_formulas": [{"formula": "V3Fe", "space_group": "P4/mmm", "share_of_atoms": 0.667, "formation_energy_eV_per_atom": -0.085, "structure_is_by_analogy": true}, {"formula": "Zr", "share_of_atoms": 0.333}], "energy_above_that_mixture_meV_per_atom": 7}, "notes_on_the_results": {"notes": ["Another structure of this formula, one from the Materials Project in space group R-3m, lies 4 meV per atom below the crystal, which counts as a tie, and has nearly the same volume.", "The relaxed crystal is itself among the listed phases, one built by analogy with a form of Zr₂V₃Ru.", "In its magnetic order, a distortion strains the crystal by up to 0.3%, which is averaged out in the structure that is given."]}, "run_times": {"relaxation_and_ground_state": ["The learned potential PET-OMat, first guess at the structure, which DFT may not use (12 atoms): 10 s on 4 vCPUs (AMD EPYC).", "r²SCAN single point, 3 runs (12 atoms, spin-polarised): from 40 s (75 k-points) to 5.3 min (240 k-points, light settings) on 4 vCPUs, summing to 11 min.", "r²SCAN relaxation, 2 runs (spin-polarised): 14 s (12 atoms, 245 k-points, 8 steps) and 37 s (24 atoms, 108 k-points, 6 steps) on 16 vCPUs (AMD EPYC).", "r²SCAN single point, 6 runs (12 atoms, light settings): from 14 s (320 k-points) to 49 s (245 k-points, spin-polarised) on 4 vCPUs, summing to 2.7 min.", "r²SCAN single point, 27 runs (spin-polarised): from 13 s (12 atoms, 320 k-points, light settings) to 2.7 min (24 atoms, 160 k-points, light settings) on 16 vCPUs, summing to 15 min.", "r²SCAN single point with band energies (24 atoms, 300 k-points, bands at 135 k-points, spin-polarised): 1.7 min on 16 vCPUs (AMD EPYC).", "Together these used 5.6 vCPU-hours."]}}